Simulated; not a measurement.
{"material": "amorphous SiO₂/largely crystalline HfO₂ with an oxide layer of Pa", "family": "dipole layers between amorphous silica and largely crystalline hafnia", "design": {"dopant": "Pa", "codopant": null, "share": 50}, "added_cations_1e14_per_cm2": {"Pa": 7.26}, "method": "Learned potentials made this structure. NEP89 quenched the two films, and PET-MAD relaxed them, and then, with every mass set to 25 u, melted the middle of the stack at 5000 K, held it at 3200 K for 4.5 ps, cooled it to 1400 K in 9 ps and then to 100 K, and relaxed it. r²SCAN at 500 eV (PAW, Γ point, dipole correction) then relaxed it for up to 12 steps, towards 0.12 eV/Å. Atoms tagged 0 stayed where the potentials put them, and those tagged 2 moved as one body. The undoped stacks' and crystalline oxides' values were calculated beforehand in the DFT code, with the same PAW files. A threshold shift is the vacuum step of a blank, which is the same stack with a layer of HfO₂, less this stack's.", "check_against_measurements": "This method missed its check: for six elements, differences between mean shifts were 0.32 V off, where 0.25 was allowed and predicting no change gives 0.44. That supports a large change's direction, and not its size. The other quantities are unchecked. No measured shift was compared for Pa.", "limits": "There is no silicon channel, gate metal or fixed charge, and the layer was put at the interface by hand. The potentials have no explicit long-range electrostatics. PET-MAD's energies favour large dipoles more than r²SCAN's do, so it probably exaggerates differences between layers. The slab's free faces can set its gap. The melt's height is fixed by an assumed volume for each oxide, which the added thickness mostly repeats.", "note": "This is one small glass. Its step scatters from glass to glass by 0.6 to 1.2 V, depending on the layer, so only the mean of many is a prediction. A state's shares are as the DFT code divides it among the atoms, and another division would give other shares.", "zero_of_the_shifts": "The blank only adds HfO₂ to HfO₂, which should shift nothing, yet its vacuum step lies 0.26 ± 0.05 V from that of the stack with no layer, for an unknown cause. So the zero of these shifts is unsure by about that much, and those from the blank were mostly more negative than the measured ones.", "threshold_shift_of_all_cells_V": {"mean": -0.263, "standard_error": 0.056, "cells": 127, "mean_from_the_stack_with_no_layer": 0.001}, "r2SCAN": {"vacuum_step_hafnia_less_silica_eV": -1.838, "slab_gap_eV": 2.93, "highest_filled_state_shares": {"O": 0.82, "Si": 0.01, "Hf": 0.01, "Pa": 0.16}, "lowest_empty_state_shares": {"O": 0.12, "Si": 0.0, "Hf": 0.01, "Pa": 0.87}, "threshold_shift_V": 0.337, "largest_force_left_eV_per_angstrom": 0.401, "dopants": {"Pa": {"effective_coordination_number": 5.27, "oxygen_bond_angstrom": 2.167, "share_of_its_oxygens_on_Si": 0.3, "share_of_its_oxygens_on_Hf": 0.59}}, "Si_O_Si_bridges": 41, "oxygens_on_one_Si": 14, "O_O_bonds": 0}, "structure_from_the_learned_potentials": {"cell_angstrom": [10.5, 10.5, 30.0], "elements": "O Si O O O O Si O O O Si O O O Si O O Si O Si O Si O O O Si O Si Si O Si Si O O O O Si O O O O O Si O O O O O Si Si Si Si O O O O O O O O Si O O Si Si Si O O Si O Si O O Hf O Hf Hf Hf Hf O Hf O Hf Hf O O Hf O Hf O Hf O Hf O O Hf O O O Hf O Hf O O O O O O O O O O Hf O O O O O O O O O O O Hf Hf Hf O Hf O O Hf O O O O Hf O Hf O Hf O O O O Pa Pa O O O O O O O Pa O O Pa O Pa O O Pa Pa O O O O O O O Pa", "tags": "0101000010011010010001010111010000100011110111101101010110111110100100111122112212211212121122221111122122211221212221111222122111121211122221211111111111111111111111111111", "positions_angstrom": [[2.121, 7.28, 5.334], [6.875, 8.444, 9.958], [10.264, 1.556, 8.07], [7.952, 2.006, 20.67], [2.691, 8.242, 7.824], [8.355, 8.876, 6.889], [4.831, 10.38, 6.218], [0.05, 10.174, 6.109], [8.344, 3.349, 11.819], [6.27, 8.581, 8.457], [0.687, 0.964, 6.846], [0.44, 6.772, 12.819], [1.623, 2.666, 9.874], [10.127, 7.461, 5.706], [0.133, 7.034, 11.2], [0.096, 8.623, 8.121], [5.405, 4.219, 6.484], [6.108, 5.602, 10.102], [1.073, 3.748, 7.674], [0.381, 2.865, 8.829], [3.674, 9.359, 5.64], [4.511, 1.4, 18.485], [3.021, 3.514, 5.811], [8.094, 9.524, 9.817], [0.8, 4.905, 5.351], [9.643, 4.132, 11.189], [4.383, 9.279, 20.92], [10.442, 9.884, 12.077], [0.868, 6.426, 5.918], [5.63, 2.435, 11.288], [1.425, 3.586, 6.099], [3.498, 0.993, 8.441], [4.831, 1.484, 5.744], [4.603, 10.494, 7.811], [6.952, 4.245, 9.982], [6.742, 6.724, 6.727], [9.913, 8.779, 6.659], [4.023, 2.496, 8.043], [3.678, 0.894, 10.051], [4.73, 2.748, 17.593], [7.755, 1.73, 9.785], [9.617, 5.764, 11.008], [6.857, 8.356, 6.971], [5.13, 5.623, 11.399], [4.609, 0.193, 17.389], [9.748, 3.637, 9.639], [7.156, 6.843, 10.095], [1.055, 6.288, 7.537], [9.501, 6.766, 13.714], [3.644, 5.833, 12.078], [1.317, 7.613, 8.427], [8.386, 0.436, 10.531], [0.813, 2.128, 5.696], [9.95, 0.526, 10.989], [2.126, 0.716, 7.588], [1.519, 9.842, 12.349], [2.67, 4.924, 11.078], [6.137, 9.443, 5.975], [0.527, 3.705, 11.969], [1.24, 7.172, 10.003], [4.277, 1.526, 11.441], [9.56, 10.04, 13.457], [1.659, 1.806, 16.933], [5.452, 5.758, 7.098], [7.123, 2.872, 10.778], [3.242, 7.932, 6.306], [4.287, 6.706, 6.491], [3.026, 2.472, 12.062], [4.372, 2.923, 6.5], [5.309, 5.519, 8.704], [1.982, 3.464, 11.248], [7.548, 0.494, 11.927], [6.604, 4.182, 15.672], [7.964, 5.779, 19.3], [2.638, 3.312, 22.644], [4.389, 4.726, 23.13], [6.289, 3.244, 20.493], [9.689, 3.112, 20.447], [4.388, 9.974, 23.144], [6.143, 5.838, 22.85], [9.455, 0.864, 15.09], [9.637, 3.308, 22.648], [0.888, 4.724, 23.13], [2.494, 8.593, 20.441], [8.216, 7.644, 13.314], [2.638, 0.586, 22.848], [6.245, 8.413, 20.538], [4.387, 8.6, 24.616], [9.667, 8.466, 20.591], [7.884, 3.351, 24.603], [7.828, 0.544, 19.218], [9.037, 5.255, 14.033], [9.639, 2.058, 24.232], [2.638, 8.56, 22.66], [4.385, 3.354, 24.601], [0.89, 9.972, 23.144], [3.168, 1.553, 19.389], [2.988, 6.898, 19.377], [7.858, 9.793, 21.008], [0.991, 5.877, 19.243], [2.694, 7.942, 15.029], [7.89, 4.724, 23.134], [0.888, 6.158, 24.661], [3.423, 7.453, 12.181], [4.389, 0.915, 24.66], [6.136, 3.314, 22.646], [6.136, 8.562, 22.66], [0.884, 7.265, 20.725], [10.204, 7.292, 15.093], [0.889, 0.914, 24.662], [0.891, 3.353, 24.601], [7.975, 7.245, 20.776], [2.639, 7.305, 24.24], [0.484, 1.749, 14.232], [7.894, 6.158, 24.664], [9.638, 0.581, 22.853], [6.141, 0.586, 22.85], [9.635, 7.137, 18.997], [5.857, 6.644, 19.619], [0.98, 6.664, 17.299], [8.329, 6.029, 17.169], [9.64, 5.836, 22.846], [9.637, 8.558, 22.659], [4.388, 6.159, 24.66], [2.538, 3.228, 20.482], [7.887, 9.972, 23.146], [6.139, 2.062, 24.231], [7.8, 8.75, 16.292], [8.482, 4.56, 15.782], [0.885, 2.007, 20.423], [8.817, 2.628, 15.859], [2.639, 2.063, 24.23], [0.923, 4.503, 21.015], [2.637, 5.838, 22.845], [4.456, 2.501, 14.766], [4.426, 4.076, 20.872], [5.854, 9.136, 16.839], [7.889, 0.913, 24.666], [9.64, 7.304, 24.24], [0.889, 8.6, 24.616], [6.14, 7.307, 24.241], [9.464, 9.69, 18.932], [7.884, 8.598, 24.617], [9.501, 1.787, 18.735], [3.573, 5.206, 16.494], [4.462, 5.675, 18.231], [9.626, 8.071, 16.998], [10.304, 10.187, 16.477], [9.978, 8.501, 11.314], [1.176, 4.226, 15.342], [4.577, 0.322, 12.464], [6.118, 8.769, 11.357], [7.378, 0.672, 14.624], [3.264, 5.287, 13.565], [7.008, 9.481, 13.237], [5.024, 7.434, 17.188], [6.558, 4.314, 18.81], [2.317, 2.311, 14.922], [7.904, 4.523, 21.004], [3.317, 9.241, 13.419], [1.997, 9.472, 18.674], [7.193, 0.944, 17.313], [1.982, 6.066, 15.235], [0.856, 0.666, 18.497], [2.425, 4.417, 18.899], [2.86, 0.259, 14.738], [0.837, 9.781, 21.021], [5.759, 1.427, 19.593], [6.614, 9.296, 18.782], [9.722, 4.604, 19.097], [5.396, 9.116, 14.706], [6.114, 2.13, 15.946]]}, "structure_after_r2SCAN": {"cell_angstrom": [10.5, 10.5, 30.0], "elements": "O Si O O O O Si O O O Si O O O Si O O Si O Si O Si O O O Si O Si Si O Si Si O O O O Si O O O O O Si O O O O O Si Si Si Si O O O O O O O O Si O O Si Si Si O O Si O Si O O Hf O Hf Hf Hf Hf O Hf O Hf Hf O O Hf O Hf O Hf O Hf O O Hf O O O Hf O Hf O O O O O O O O O O Hf O O O O O O O O O O O Hf Hf Hf O Hf O O Hf O O O O Hf O Hf O Hf O O O O Pa Pa O O O O O O O Pa O O Pa O Pa O O Pa Pa O O O O O O O Pa", "tags": "0101000010011010010001010111010000100011110111101101010110111110100100111122112212211212121122221111122122211221212221111222122111121211122221211111111111111111111111111111", "positions_angstrom": [[2.121, 7.28, 5.334], [6.957, 8.325, 9.922], [10.264, 1.556, 8.07], [8.725, 1.646, 20.504], [2.691, 8.242, 7.824], [8.355, 8.876, 6.889], [4.831, 10.38, 6.218], [0.05, 10.174, 6.109], [8.333, 3.28, 11.783], [6.27, 8.581, 8.457], [0.687, 0.964, 6.846], [0.717, 6.57, 12.754], [1.633, 2.588, 9.852], [10.127, 7.461, 5.706], [0.237, 6.939, 11.202], [0.096, 8.623, 8.121], [5.405, 4.219, 6.484], [6.238, 5.474, 10.002], [1.073, 3.748, 7.674], [0.381, 2.865, 8.829], [3.674, 9.359, 5.64], [5.254, 1.111, 18.422], [3.021, 3.514, 5.811], [8.208, 9.379, 9.828], [0.8, 4.905, 5.351], [9.674, 4.057, 11.239], [5.181, 8.891, 20.769], [10.598, 9.766, 12.154], [0.868, 6.426, 5.918], [5.69, 2.3, 11.258], [1.425, 3.586, 6.099], [3.498, 0.993, 8.441], [4.831, 1.484, 5.744], [4.603, 10.494, 7.811], [6.991, 4.067, 9.814], [6.742, 6.724, 6.727], [9.913, 8.779, 6.659], [4.023, 2.496, 8.043], [3.679, 0.847, 10.036], [5.425, 2.545, 17.654], [7.85, 1.553, 9.845], [9.672, 5.7, 11.066], [6.857, 8.356, 6.971], [5.329, 5.449, 11.344], [5.431, 0.028, 17.216], [9.766, 3.619, 9.67], [7.283, 6.718, 9.952], [1.055, 6.288, 7.537], [9.825, 6.326, 13.632], [3.827, 5.654, 11.943], [1.317, 7.613, 8.427], [8.496, 0.272, 10.594], [0.813, 2.128, 5.696], [10.065, 0.391, 11.066], [2.126, 0.716, 7.588], [1.675, 9.707, 12.4], [2.78, 4.77, 11.017], [6.137, 9.443, 5.975], [0.582, 3.597, 11.968], [1.287, 7.133, 9.986], [4.312, 1.432, 11.414], [9.707, 9.848, 13.551], [2.372, 1.374, 17.011], [5.452, 5.758, 7.098], [7.173, 2.755, 10.715], [3.242, 7.932, 6.306], [4.287, 6.706, 6.491], [3.064, 2.362, 12.068], [4.372, 2.923, 6.5], [5.309, 5.519, 8.704], [2.024, 3.347, 11.229], [7.686, 0.235, 12.001], [6.995, 4.13, 15.682], [8.688, 5.441, 19.233], [3.427, 2.92, 22.498], [5.178, 4.334, 22.984], [7.071, 2.873, 20.357], [10.455, 2.758, 20.291], [5.177, 9.581, 22.997], [6.932, 5.446, 22.704], [9.523, 0.412, 15.389], [10.426, 2.916, 22.502], [1.677, 4.331, 22.984], [3.309, 8.161, 20.298], [8.57, 7.282, 13.378], [3.427, 0.194, 22.701], [7.031, 8.058, 20.377], [5.176, 8.207, 24.469], [10.42, 8.082, 20.462], [8.674, 2.958, 24.457], [8.611, 0.2, 19.032], [9.289, 4.804, 13.744], [10.428, 1.665, 24.086], [3.427, 8.168, 22.514], [5.174, 2.962, 24.455], [1.678, 9.58, 22.997], [3.935, 1.164, 19.352], [3.79, 6.505, 19.223], [8.624, 9.425, 20.847], [1.718, 5.505, 19.069], [2.908, 7.644, 14.797], [8.679, 4.332, 22.987], [1.677, 5.766, 24.515], [3.534, 7.258, 11.97], [5.178, 0.523, 24.514], [6.925, 2.922, 22.5], [6.925, 8.169, 22.514], [1.645, 6.893, 20.544], [10.486, 6.47, 15.135], [1.678, 0.522, 24.516], [1.68, 2.96, 24.455], [8.734, 6.879, 20.716], [3.428, 6.913, 24.093], [0.658, 1.311, 14.645], [8.683, 5.766, 24.518], [10.427, 0.189, 22.706], [6.93, 0.194, 22.704], [10.326, 6.783, 18.872], [6.656, 6.284, 19.466], [1.592, 6.374, 17.176], [8.803, 5.86, 17.13], [10.429, 5.444, 22.7], [10.426, 8.165, 22.513], [5.178, 5.767, 24.513], [3.315, 2.912, 20.345], [8.676, 9.579, 22.999], [6.928, 1.67, 24.085], [8.411, 8.623, 15.865], [8.908, 4.42, 15.648], [1.667, 1.663, 20.335], [8.975, 2.465, 15.688], [3.428, 1.67, 24.083], [1.685, 4.152, 20.862], [3.426, 5.446, 22.699], [4.794, 2.097, 14.923], [5.206, 3.714, 20.725], [6.537, 8.873, 16.656], [8.678, 0.52, 24.519], [10.429, 6.912, 24.093], [1.678, 8.207, 24.469], [6.929, 6.915, 24.095], [10.239, 9.31, 18.817], [8.673, 8.206, 24.471], [10.327, 1.395, 18.638], [4.155, 5.093, 16.399], [5.237, 5.319, 18.054], [10.144, 7.74, 16.91], [10.845, 9.663, 16.421], [10.062, 8.387, 11.427], [1.702, 3.817, 15.338], [4.558, 0.198, 12.407], [6.292, 8.556, 11.397], [7.492, 0.439, 14.628], [3.618, 5.098, 13.452], [7.4, 9.106, 13.245], [5.788, 7.155, 17.096], [7.352, 3.942, 18.692], [2.599, 1.832, 14.931], [8.692, 4.138, 20.877], [3.569, 8.973, 13.274], [2.928, 9.111, 18.568], [8.146, 0.564, 17.094], [2.447, 5.708, 15.178], [1.666, 0.222, 18.585], [3.181, 4.077, 18.752], [3.121, -0.183, 14.742], [1.634, 9.417, 20.823], [6.556, 1.047, 19.442], [7.443, 8.897, 18.568], [10.473, 4.257, 18.928], [5.792, 8.769, 14.575], [6.62, 2.022, 15.854]]}, "run_times": ["melt and quench of 2 cells with the learned potential PET-MAD, 64 runs (172 atoms): 2,159 to 5,336 s each on 4 vCPUs (AMD EPYC, Intel Xeon).", "r²SCAN relaxation, 128 runs (172 atoms): 265 to 5,356 s each on 16 vCPUs (AMD EPYC, Intel Xeon).", "HSE06 single point, 4 runs (172 atoms): 489 to 1,378 s each on 16 vCPUs (AMD EPYC, Intel Xeon)."]}